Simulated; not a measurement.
{"formula": "Ag2SnSe2S", "space_group": "Cmc2_1", "property": "point defect", "of": {"defect": "Sb on Sn's site"}, "method": {"name": "HSE06 supercell at one k-point, with the atoms held where r²SCAN+rVV10 left them after a search in PBEsol, and corrected for its size", "program": "VASP 6.6.1, with our DFT code for the band gap and the permittivities, and pydefect 0.10.1 for the correction", "known_error": "Twenty donors' levels were 0.13 eV from measured ones on average, but the eight deeper than 0.1 eV were 0.3 off and the worst 1.2."}, "notes": ["Charges from +1 to −1 were calculated, in a supercell of 48 atoms whose images lie 10.0 Å apart. There, at one mean-value k-point, away from Γ, VASP relaxed twelve defect structures with PBEsol, and then, with r²SCAN+rVV10, the best at each charge that the defect held. A relaxation stops, often at its first step in the second functional, once it is predicted to gain under 4 meV more in the first or 8 meV in the second, and that gain is counted. One that runs out of steps may have up to 50 meV left. The size correction (after Kumagai and Oba) uses a static permittivity of 10.4 to 13.2 by axis, from our DFT code's perturbation theory with r²SCAN. That functional gives this crystal a direct gap of only 0.35 eV, so the permittivity is a rough one, from a coarse k-mesh that avoids the points of high symmetry.", "VASP then ran HSE06 on three of the defect's structures and on the perfect cell, with the atoms held. Those are the states that were stable in r²SCAN or might become so, and the hybrid hasn't tested any other charge. The valence-band top is the perfect cell's highest level, moved by r²SCAN's step from its k-point to the true top, and the gap of 0.8 eV is HSE06's by our DFT code. These values leave out spin–orbit coupling, which hardly changes the ground state's gap.", "Only the nearest neighbours are listed, so longer bonds may be left out.", "The remaining notes are on the crystal's structure and ground state.", "r²SCAN+rVV10 puts Cu's and Ag's filled d levels too high, so such a compound's gap is typically 0.6 to 1.1 eV too narrow, and can close."], "caution": "Some of these results are doubtful; see the notes after them.", "structure": {"cell": {"a": 12.493, "b": 7.324, "c": 6.826}, "sites": [["Ag", "8b", 0.1465, 0.1598, 0], ["Sn", "4a", 0, 0.3315, 0.4779], ["Se", "8b", 0.1699, 0.178, 0.3801], ["S", "4a", 0, 0.3517, 0.8466]], "relaxed_in": "r²SCAN+rVV10", "starting_structure": "a calculated one from the Alexandria database"}, "values": {"host_band_gap_eV": 0.81, "stable_charges": [1, -1], "further_charges_may_be_stable": true, "transition_levels": [{"charges": "+1/-1", "above_valence_band_eV": 0.35, "below_conduction_band_eV": 0.46}]}, "ground_state": {"method": "r²SCAN+rVV10", "program": "our DFT code", "energy_above_hull_meV_per_atom": 39, "magnetic_order": "none"}, "notes_on_the_results": {"notes": ["As the Fermi level rises through the gap, the defect's charge goes from +1 to −1. (+1/−1) lies 0.35 eV above the valence-band top and 0.46 eV below the conduction-band bottom. It takes more than one electron at once, but there the charge 0 lies 0.06 eV higher, so near that a negative U isn't shown.", "Counting from the valence-band top, the study from r²SCAN+rVV10's energies, in the same gap, has (+1/−1) at 0.31 eV.", "At a charge of +1, it has 2 S at 2.47 to 2.55 Å and 2 Se at 2.48 Å, where Sn had 2 Se at 2.49 Å and 2 S at 2.49 to 2.52 Å. At a charge of −1, it has 1 S at 2.53 Å and 2 Se at 2.57 Å, where Sn had 2 Se at 2.49 Å and 2 S at 2.49 to 2.52 Å (of which 1 S is now 3.43 Å away), and lies 0.3 Å off the site, and one S atom has moved 1.2 Å away from the defect's site.", "At a charge of −1, HSE06 leaves a force of 0.8 eV/Å, net of any in the perfect cell, on an atom, so that state might gain up to some tenths of an eV by relaxing."]}, "run_times": {"this_property": ["Our DFT code, r²SCAN single point, 2 runs (12 atoms): 26 s (36 k-points) and 39 s (120 k-points) on 4 vCPUs (Intel Xeon).", "Our DFT code, r²SCAN single point with band energies (12 atoms, 72 k-points, bands at 84 k-points): 13 s on 16 vCPUs (AMD EPYC).", "Our DFT code, r²SCAN single point with band energies, 2 runs (12 atoms): 22 s (64 k-points, bands at 4 k-points) and 36 s (72 k-points, bands at 8 k-points) on 4 vCPUs.", "Our DFT code, HSE06 single point with band energies, 2 runs (12 atoms, 60 k-points): 3.0 min (bands at 1 k-point) and 5.2 min (bands at 5 k-points) on 16 vCPUs (AMD EPYC).", "Our DFT code, HSE06 single point (12 atoms, 60 k-points): 1.9 min on 16 vCPUs (AMD EPYC).", "Our DFT code, r²SCAN DFPT permittivity and Born charges with their ground state (12 atoms, 36 k-points): 4.1 min on 16 vCPUs (AMD EPYC).", "Our DFT code, r²SCAN DFPT Γ-point phonons with their ground state (12 atoms, 36 k-points): 16 min on 16 vCPUs (AMD EPYC).", "pydefect, finite-size charge corrections, 13 runs: 2 to 3 s each on 4 vCPUs, summing to 29 s.", "Its runs, timed or not, include those on the perfect crystal, and the semilocal search for the defect's structures."]}}